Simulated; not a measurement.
{"formula": "NiIn(BO3)2", "space_group": "P-1", "property": "band gap", "method": {"name": "HSE06, without phonons or spin–orbit coupling", "program": "dft", "known_error": "In our tests on 44 magnetic insulators of 3d metals, HSE06 missed the measured gap, mostly an edge of absorption, by 0.7 eV on average, and was usually too wide."}, "notes": ["Whether the gap is direct is judged in the zone of the magnetic cell, which is twice as large as the crystal's primitive cell and folds its bands.", "HSE06 can hold up moments and open a false gap in a compound that is really a metal, as many with one d electron or a mixed valence are.", "HSE06 with spin–orbit coupling isn't set up here for magnets.", "Spin–orbit coupling, which is left out, may change this gap.", "The remaining notes are on the crystal's structure and ground state.", "r²SCAN+U can choose the wrong magnetic order, or give one to a crystal that really has none.", "With a U, an order of the d orbitals can distort a crystal far more than it really does."], "structure": {"cell": {"a": 4.61, "b": 4.672, "c": 5.579, "alpha": 90.05, "beta": 113.81, "gamma": 118.19}, "sites": [["Ni", "1a", 0, 0, 0], ["In", "1g", 0, 0.5, 0.5], ["B", "2i", 0.4955, 0.7519, 0.2261], ["O", "2i", 0.2046, 0.966, 0.7706], ["O", "2i", 0.2102, 0.7757, 0.2311], ["O", "2i", 0.4862, 0.4578, 0.2432]], "relaxed_in": "r²SCAN+U (U = 2.4 eV on Ni)", "starting_structure": "a calculated one from the Alexandria database"}, "values": {"band_gap_eV": 2.05, "gap_type": "indirect", "least_direct_gap_eV": 2.1, "band_gap_with_spin_orbit_eV": null, "sizes_of_the_largest_moments_within_atomic_spheres_μB": {"Ni": 0.94}}, "ground_state": {"method": "r²SCAN+U", "program": "dft", "energy_above_hull_meV_per_atom": 58, "band_gap_eV": 0.55, "magnetic_order": "antiferromagnetic"}, "notes_on_the_results": {"notes": ["The remaining notes are on the crystal's structure and ground state.", "The crystal's relaxation began in space group R-3 with 10 atoms in the primitive cell, and didn't keep that symmetry."]}, "run_times": {"this_property": ["HSE06 single point with band energies (20 atoms, 48 k-points, bands at 2 k-points, spin-polarised): 57 s on 16 vCPUs (AMD EPYC)."]}}